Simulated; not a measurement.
{"formula": "CuI", "space_group": "F-43m", "property": "relaxed structure and ground state", "method": {"name": "r²SCAN+rVV10", "program": "dft", "spin_orbit_shift_from": {"band gap": "r²SCAN+rVV10+SOC", "formation energy": "r²SCAN+rVV10+SOC"}, "in_general": "The crystal is relaxed with density functional theory in a plane-wave PAW code, using r²SCAN+rVV10, with spin. That is r²SCAN, a meta-GGA functional, with the nonlocal rVV10 term for dispersion forces. DFT starts from a learned potential's guess (PET-MAD or PET-OMat) where that lies near the starting structure, and from the starting structure too where the guess goes far. A few collinear magnetic orders are tried wherever a moment survives, and the relaxation keeps the starting symmetry unless such an order lowers it. All this is at 0 K, for perfectly ordered crystals, without zero-point energy, spin–orbit coupling or a Hubbard U.", "caveats": ["r²SCAN binds monovalent Cu in halides too weakly against divalent Cu and the metal, by 0.3 to 0.5 eV for each Cu atom in our tests against measurement. So it makes the real CuCl, CuBr and CuI unstable, and halides with less Cu too stable."]}, "notes": ["r²SCAN binds monovalent Cu in halides too weakly against divalent Cu and the metal, by 0.3 to 0.5 eV for each Cu atom in our tests against measurement. So it makes the real CuCl, CuBr and CuI unstable, and halides with less Cu too stable."], "values": {"volume_Å3_per_atom": 26.74, "density_g_per_cm3": 5.91, "formation_energy_eV_per_atom": -0.168, "cohesive_energy_eV_per_atom": 2.96, "band_gap_eV": 1.67, "least_direct_gap_eV": 1.67, "formation_energy_with_spin_orbit_eV_per_atom": -0.152, "band_gap_with_spin_orbit_eV": 1.52, "magnetic_order": "none"}, "structure": {"cell": {"a": 5.981}, "sites": [["Cu", "4a", 0, 0, 0], ["I", "4c", 0.25, 0.25, 0.25]], "relaxed_in": "r²SCAN+rVV10", "starting_structure": "a measured one from the Crystallography Open Database", "before_relaxation": {"space_group": "F-43m", "cell": {"a": 6.054}, "sites": [["Cu", "4a", 0, 0, 0], ["I", "4c", 0.25, 0.25, 0.25]]}}, "measured": ["Measured at an unlisted temperature: a = 6.054 Å (Hull and Keen, Physical Review B, 1994; COD 9013920). The relaxed volume is 3.6% smaller."], "notes_on_the_results": {"notes": ["Relaxed CuI: space group F-43m, 2 atoms in the primitive cell, 26.74 Å³ per atom, 5.91 g/cm³", "Neighbours: Cu has 4 I at 2.59 Å [CuI₄ tetrahedron]. I has 4 Cu at 2.59 Å.", "Formation energy: −0.168 eV per atom, from fcc Cu (space group Fm-3m) and solid I₂ (space group Cmce).", "Magnetism: no moments survive from a start with parallel spins.", "Band gap (r²SCAN+rVV10): 1.67 eV, direct, at Γ.", "Band gap in r²SCAN+rVV10, with spin–orbit coupling: 1.52 eV, against 1.67 eV without it. With it the gap is direct, or nearly so.", "In r²SCAN+rVV10 the coupling raises the formation energy by 0.016 eV per atom, to −0.152."]}, "run_times": {"this_calculation": ["r²SCAN+rVV10 single point, 3 runs (2 atoms): from 2 s (5×5×5 k-mesh) to 6 s (6×6×6 k-mesh, spin-polarised) on 4 vCPUs (Intel Xeon), summing to 11 s.", "r²SCAN+rVV10 relaxation (2 atoms, 6×6×6 k-mesh, 3 steps): 6 s on 4 vCPUs (Intel Xeon).", "r²SCAN+rVV10 single point with band energies, 2 runs (2 atoms, 6×6×6 k-mesh): 2 s (bands at 8 k-points) and 3 s (bands at 45 k-points) on 4 vCPUs (Intel Xeon).", "r²SCAN+rVV10+SOC single point with band energies, 2 runs (2 atoms, 5×5×5 k-mesh): 7 s (bands at 6 k-points) and 10 s (with a search for the band edges over many further k-points) on 4 vCPUs (Intel Xeon).", "Together these used 2.6 vCPU-minutes."]}}